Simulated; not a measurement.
{"formula": "Sr5Ag2F12", "space_group": "C2/m", "property": "elastic stiffness", "method": {"name": "r²SCAN, from the stresses under small strains with the atoms relaxed, at 0 K", "program": "dft", "known_error": "In our tests of r²SCAN on semiconductors and insulators without moments, the bulk modulus was typically 6% from the measured one (167 crystals), and the shear modulus 4%, mostly too high (57)."}, "notes": ["The remaining notes are on the crystal's structure and ground state.", "r²SCAN puts Cu's and Ag's filled d levels too high, so such a compound's gap is typically 1 to 2 eV too narrow, and can close."], "caution": "Some of these results are doubtful; see the notes after them.", "values": {"bulk_modulus_GPa": null, "shear_modulus_GPa": null, "young_modulus_GPa": null, "poisson_ratio": null, "elastically_stable": null, "elastic_constants_GPa": null, "density_g_per_cm3": 4.58}, "structure": {"cell": {"a": 13.628, "b": 6.049, "c": 8.15, "beta": 107.98}, "sites": [["Ag", "4g", 0, 0.2253, 0], ["Sr", "2c", 0, 0, 0.5], ["Sr", "4i", 0.309, 0, 0.652], ["Sr", "4i", 0.3213, 0, 0.159], ["F", "4i", 0.0568, 0, 0.8018], ["F", "4i", 0.4943, 0, 0.7629], ["F", "8j", 0.1566, 0.2507, 0.5638], ["F", "8j", 0.183, 0.2694, 0.1023]], "relaxed_in": "r²SCAN", "starting_structure": "a calculated one from the Alexandria database"}, "ground_state": {"method": "r²SCAN", "program": "dft", "energy_above_hull_meV_per_atom": 105, "magnetic_order": "none"}, "notes_on_the_results": {"notes": ["A strain of about 1% moves atoms by up to 1.83 Å, and that cell ends about 35 meV per atom below the relaxed crystal. So the crystal is unstable, or only a small barrier keeps it from a lower structure, and there are no reliable elastic constants. Atoms of the site F1, counting that element's sites in the structure's order, move furthest, one of them roughly along [1−21], under the strain ε₅ = +1.5%, ε₆ = −1.5% (x along a and y in the plane of a and b).", "A linear fit to the stresses all the same gives, in GPa, C₁₁ = 106, C₁₂ = 39.3, C₁₃ = 38.5, C₂₂ = 86.4, C₂₃ = 38.7, C₃₃ = 88.0, C₄₄ = 17.4, C₅₅ = 25.9, C₆₆ = 14.7, C₁₅ = −1.6, C₂₅ = −1.3, C₃₅ = −1.2, C₄₆ = −0.1 (atoms relaxed under strains of about 1%, x along a and y in the plane of a and b). Hill's mean of those gives a bulk modulus of 56.9 GPa and a shear modulus of 21.8 GPa. These numbers may be far off, and don't count as results.", "That fit includes the lower structure's stress, so its numbers aren't this crystal's."]}, "run_times": {"this_property": ["r²SCAN relaxation in a fixed cell for the elastic constants, 8 runs (19 atoms, 60 k-points): from 19 s (4 steps) to 1.7 min (12 steps) on 16 vCPUs (Intel Xeon), summing to 6.8 min."]}}